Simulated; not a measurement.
{"formula": "CsH2PO4", "space_group": "P2_1/m", "property": "the elastic constants, and the bulk, shear and Young's moduli", "method": {"name": "small strains, starting from the crystal as relaxed in r²SCAN", "program": "our DFT code", "run_in": "r²SCAN", "as_run": ["Our DFT code strained the relaxed crystal, in r²SCAN."], "by_quantity": ["bulk modulus: r²SCAN, Hill's mean"], "in_general": "The cell is strained slightly along each independent direction, its atoms are relaxed, and the elastic constants are read from the stresses, in the ground state's own method and magnetic order. The moduli are Hill's means for a dense polycrystal at 0 K. They say how a perfect crystal gives at first, and nothing of when it yields or breaks. Our DFT code, VASP or ABINIT gives the forces and stresses, and our own scripts fit the constants to them. Outside our DFT code they also relax the atoms, and they correct VASP's stress for its cutoff.", "caveats": ["In the real crystal, the H of each of the shortest hydrogen bonds lies in one of two places at random. Here it lies midway between them."]}, "notes": ["Our DFT code strained the relaxed crystal, in r²SCAN."], "caution": "Some of these results are doubtful; see the notes after them.", "structure": {"cell": {"a": 4.916, "b": 6.296, "c": 7.907, "beta": 108.39}, "sites": [["Cs", "2e", 0.4717, 0.25, 0.7341], ["H", "2a", 0, 0, 0], ["H", "2e", 0.676, 0.25, 0.3502], ["P", "2e", 0.028, 0.25, 0.2325], ["O", "2e", 0.3477, 0.25, 0.3191], ["O", "2e", 0.8908, 0.25, 0.3885], ["O", "4f", 0.0851, 0.5486, 0.8792]], "relaxed_in": "r²SCAN", "starting_structure": "a calculated one from the Materials Project"}, "values": {"bulk_modulus_in_GPa": 24, "shear_modulus_in_GPa": 11, "Young's_modulus_in_GPa": 28}, "notes_on_the_results": {"notes": ["Elastic constants in GPa (atoms relaxed under strains of about 1%, x along a and y in the plane of a and b): C₁₁ = 82.9, C₁₂ = 12.7, C₁₃ = 10.1, C₂₂ = 35.7, C₂₃ = 15.5, C₃₃ = 37.2, C₄₄ = 10.5, C₅₅ = 5.2, C₆₆ = 8.7, C₁₅ = 4.1, C₂₅ = 0.2, C₃₅ = 4.2, C₄₆ = −2.2.", "A polycrystal, by Hill's mean: bulk modulus 24.0 GPa, shear modulus 10.6 GPa, Young's modulus 27.8 GPa, Poisson's ratio 0.31. The crystal is so anisotropic that the mean is only a rough guide, since Reuss's and Voigt's bounds put the shear modulus between 8.5 and 12.7 GPa."]}, "run_times": {"this_calculation": ["Our DFT code, r²SCAN relaxation in a fixed cell for the elastic constants, 9 runs (16 atoms, 72 k-points): from 4 s (2 steps) to 26 s (7 steps) on 16 vCPUs, summing to 1.8 min."]}}